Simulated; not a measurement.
{"formula": "BaPuCl6", "space_group": "R-3", "property": "electric field gradients and quadrupole couplings", "method": {"name": "r²SCAN+U (U = 1 eV on Pu)", "program": "dft", "known_error": "In our tests on 74 crystals, none a known magnet or with a U, 83 quadrupole couplings lay typically 10% from the measured ones, but small ones can be far off, and in four salts with nearly degenerate d orbitals Fe's Mössbauer splittings were mostly 1.6 to 3 times too large."}, "notes": ["The gradients are for atoms at rest. Vzz is the tensor's principal value of largest size. A coupling is the size of eQVzz/h, for the isotope's tabulated quadrupole moment Q (Stone, IAEA, INDC(NDS)-0833, 2021).", "Spin–orbit coupling is left out, which can move the gradients at and beside Pu. In our tests it moved some heavy elements' by next to nothing, and Bi's in Bi₂Se₃ by over half.", "The gradients are those of the magnetic state, whose order, uneven filling of the orbitals or slight distortion can give a site a gradient or an asymmetry that the structure's symmetry forbids. Where it makes a site's atoms differ, the largest is given. An NQR line leaves out the hyperfine field of that order, which would split it.", "The remaining notes are on the crystal's structure and ground state.", "r²SCAN+U can choose the wrong magnetic order, or give one to a crystal that really has none."], "caution": "The crystal's structure or ground state is in some doubt; see the notes after the results.", "structure": {"cell": {"a": 6.787, "c": 20.022}, "sites": [["Ba", "3a", 0, 0, 0], ["Pu", "3b", 0, 0, 0.5], ["Cl", "18f", 0.0086, 0.3785, 0.0886]], "relaxed_in": "r²SCAN+U (U = 1 eV on Pu)", "starting_structure": "a calculated one from the Open Quantum Materials Database"}, "values": {"sites": {"Ba": {"Vzz_1e21_V_per_m2": -0.189, "asymmetry": 0.0, "isotope": "137Ba", "quadrupole_coupling_size_MHz": 1.08, "highest_NQR_line_MHz": 0.539}, "Pu": {"Vzz_1e21_V_per_m2": null}, "Cl": {"Vzz_1e21_V_per_m2": 6.07, "asymmetry": 0.2, "Vzz_axis": "towards a neighbouring Pu", "isotope": "35Cl", "quadrupole_coupling_size_MHz": 12.0, "highest_NQR_line_MHz": 6.03}}}, "ground_state": {"method": "r²SCAN+U", "program": "dft", "energy_above_hull_meV_per_atom": 24, "magnetic_order": "ferromagnetic", "kind_of_order_is_decided_in_this_method": false}, "notes_on_the_results": {"notes": ["In 10²¹ V/m², Vzz comes out as −25.9 (asymmetry 0.00) at Pu. That isn't given as a value, since the f shell may be partly filled, and this calculation can't be relied on for which of its orbitals are filled.", "By Löwdin's projections, Cl's p orbital along the axis of Vzz holds 1.72 electrons, and the two across it 1.83 each on average. These counts move charge from anions to cations, so they compare only between sites with like neighbours, and to about 0.03 electron. In our tests an imbalance of under 0.2 electron followed the gradient poorly.", "The remaining notes are on the crystal's structure and ground state.", "The ground state's moments on plutonium are the spins alone, without the orbital moments that spin–orbit coupling brings. The real moments on plutonium, and their order, may be quite different, or they may vanish.", "The magnetic order is undecided, since the lowest states are too close to rank with confidence.", "The gap depends on the order: in r²SCAN+U and on the same k-points, another state, with opposed spins and no net moment, has a gap that is 0.06 eV wider.", "The electrons with a U may settle in several states, and this is the lowest that a search found in this cell."]}, "run_times": {"this_property": ["r²SCAN+U single point with electric field gradients (8 atoms, 200 k-points, spin-polarised): 24 s on 16 vCPUs (Intel Xeon).", "r²SCAN+U single point (8 atoms, 200 k-points, spin-polarised): 15 s on 16 vCPUs (AMD EPYC).", "Together these used 10 vCPU-minutes."]}}